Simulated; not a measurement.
{"material": "amorphous B₅₆Al₁₈Mg₁₈Si₈ oxide", "nominal_atomic_percent": {"Al": 7.35, "B": 22.86, "Mg": 7.35, "O": 59.18, "Si": 3.27}, "how_its_cells_were_made": "The learned potential PET-MAD-S 1.6 cooled 6 melts of about 99 atoms (starting temperature 2800 to 3400 K) at 78 to 94 K/ps, with its pressure corrected to DFT's, to 45% of their starting temperature, and then to 300 K in a few ps. VASP, in r²SCAN+rVV10 without spin, then relaxed each glass's atoms and volume at 0 K. Springs kept the hot anions from pairing. So fast a quench leaves more disorder than a real glass has, and the composition may really crystallise or unmix.", "cell": "Number 2 of 6. One cell's values scatter about the glass's.", "atoms_in_the_cell": {"Al": 8, "B": 22, "Mg": 7, "O": 58, "Si": 3}, "structure": {"method": "A learned potential's quench, last relaxed in r²SCAN+rVV10 by our DFT code.", "cubic_cell_side_angstrom": 10.217, "positions_angstrom": {"Al": [[1.51, 4.14, 7.72], [7.52, 2.64, 6.34], [6.32, 5.46, 5.22], [5.47, 8.94, 1.28], [6.6, 8.25, 5.82], [6.06, 3.19, 0.24], [8.45, 7.73, 10.07], [9.17, 4.31, 4.47]], "B": [[10.01, 1.6, 0.23], [1.52, 8.2, 4.91], [6.69, 6.77, 7.8], [0.27, 6.31, 1.21], [3.72, 0.63, 2.43], [1.0, 8.28, 0.0], [2.46, 0.15, 5.77], [9.08, 1.59, 4.36], [4.83, 0.25, 6.62], [5.95, 9.17, 8.63], [1.44, 1.28, 1.97], [5.12, 2.85, 5.86], [1.44, 5.69, 4.61], [5.41, 6.97, 3.07], [3.46, 4.69, 5.66], [5.08, 4.59, 2.23], [3.23, 2.93, 9.61], [2.99, 7.6, 9.0], [7.2, 5.23, 9.06], [0.86, 2.07, 5.72], [7.58, 8.76, 2.3], [9.06, 4.51, 7.48]], "Mg": [[7.69, 5.0, 2.04], [3.19, 3.12, 3.49], [6.03, 0.63, 4.2], [3.71, 0.01, 9.57], [3.8, 7.53, 5.91], [4.05, 5.18, 8.63], [2.99, 6.34, 1.46]], "O": [[2.08, 6.95, 4.73], [3.42, 0.59, 6.57], [5.21, 0.06, 7.99], [2.32, 4.64, 4.64], [8.8, 3.94, 6.23], [3.74, 4.65, 2.27], [7.98, 4.31, 8.3], [6.61, 9.64, 2.68], [2.94, 4.89, 6.96], [4.5, 5.65, 5.35], [2.32, 3.91, 9.24], [0.03, 5.05, 7.81], [5.82, 5.76, 2.49], [7.59, 4.97, 4.11], [0.23, 8.46, 4.86], [5.54, 1.55, 6.02], [6.14, 3.76, 6.06], [2.2, 8.69, 9.62], [7.22, 8.13, 1.12], [3.92, 3.26, 5.41], [10.0, 8.49, 9.76], [5.16, 8.79, 9.77], [7.36, 9.53, 9.05], [1.0, 5.16, 1.54], [2.53, 9.06, 5.27], [6.11, 8.09, 7.63], [8.71, 8.38, 2.93], [1.15, 2.73, 6.79], [5.24, 9.44, 5.64], [3.31, 6.55, 9.81], [5.83, 3.48, 1.99], [9.31, 0.96, 9.52], [9.17, 6.34, 0.97], [2.9, 1.69, 9.92], [4.55, 3.45, 9.59], [7.77, 6.67, 8.85], [1.38, 0.86, 5.36], [7.84, 1.46, 7.5], [10.09, 2.51, 4.75], [4.33, 0.05, 1.38], [7.8, 1.9, 4.68], [5.93, 5.65, 8.32], [7.11, 6.55, 6.4], [1.52, 2.67, 2.32], [5.99, 7.28, 4.26], [0.14, 5.58, 4.47], [7.96, 9.2, 5.35], [3.27, 7.69, 7.72], [6.85, 1.73, 10.03], [6.97, 4.73, 0.14], [2.33, 0.44, 2.5], [9.46, 0.45, 3.77], [0.45, 0.83, 1.17], [4.55, 7.7, 2.3], [1.17, 7.39, 1.12], [9.28, 3.81, 2.66], [10.07, 2.98, 0.32], [4.31, 1.39, 3.39]], "Si": [[9.13, 9.17, 4.29], [7.78, 0.91, 9.0], [0.33, 3.67, 1.7]]}}, "density": {"method": "The volume that VASP's r²SCAN+rVV10 gave after the learned potential's quench.", "known_error": "It was 4% from the measured density (root mean square) in 45 oxide glasses and dense films.", "g_per_cm3": 2.55}, "thermal_conductivity": {"method": "Calculated by the harmonic theory of Allen and Feldman, in r²SCAN+rVV10 without spin, by our plane-wave PAW DFT code. That relaxed the cell's atoms again at its volume, to 0.003 eV/Å, and found its force constants by perturbation theory, at 500 eV and Γ. They were interpolated to 4×4×4 wavevectors, with the long-ranged forces of the Born charges. A mode's diffusivity sums its couplings to the others by the heat flux, and we gave that sum's delta function a Gaussian's standard deviation of 1.8 meV, which is four spacings of the lower half of the modes. The modes have Bose–Einstein statistics, and the structure is frozen at every temperature. Anharmonicity, the long free paths of sound waves, any electrons' heat and a film's interfaces are left out.", "known_error": "It usually reads low, and it failed its check on films. For about 55 bulk oxide glasses at room temperature, it gave a median 0.8 of the measured value, and 0.65 to 1.1 for eight in ten. About a quarter of those were measured as diffusivities, which we multiplied by our own heat capacities. For 19 oxide and nitride films the median was 0.8 too, but that range was 0.5 to 1.6, and it predicted the changes between one laboratory's films no better than assuming none. In–Zn and In–Ga–Zn oxides read 0.45 to 0.75, and no oxide of Hf or Zr could be checked. Other temperatures are nearly unchecked, and the cold values can be much lower still, as Si₃N₄'s was at 100 K.", "at_300_k_w_per_m_k": 0.887, "along_x_y_and_z_at_300_k_w_per_m_k": [0.977, 0.935, 0.748], "by_temperature_w_per_m_k": {"100 K": 0.418, "150 K": 0.596, "200 K": 0.723, "250 K": 0.816, "300 K": 0.887, "400 K": 0.984, "500 K": 1.05, "600 K": 1.09}}, "dielectric_response": {"method": "Perturbation theory in r²SCAN+rVV10 by our DFT code, on a shifted 2×2×2 mesh, with the ions' part from the harmonic modes at Γ. One soft mode can dominate that part in a cell.", "known_error": "These weren't themselves checked against measurements. In 356 oxide cells both constants were a median 2% above those of a method in VASP, whose static constant erred by about 25% against measured oxides. That one was 1.6 to 1.8 times too high for five of nine films with much La or Zr, and only 0.4 to 0.6 of the four highest measured constants, those of Nb₂O₅, SrTa₂O₆, LaLuO₃ and a bismuth borate.", "electronic_dielectric_constant": 2.5, "static_dielectric_constant": 6.92, "mean_born_charges_e": {"Al": 2.81, "B": 2.2, "Mg": 2.1, "O": -1.65, "Si": 3.28}}, "run_times": ["r²SCAN+rVV10 relaxation, perturbation theory with a field and Allen–Feldman sums in our DFT code (98 atoms): 269 s on 16 vCPUs (AMD EPYC)."]}